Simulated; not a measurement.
{"subject": "Diffusion of Pb along the Σ3 (111)[1-10] symmetric tilt boundary of Cu (fcc)", "series": ["Solutes and the host's own atoms diffusing along the Σ3 (111)[1-10] symmetric tilt boundary of Cu (fcc), in which the moving element changes", "Diffusion of Pb along grain boundaries of Cu (fcc), in which the boundary changes", "Diffusion of Pb along the Σ3 (111)[1-10] symmetric tilt boundary of metals, in which the host changes"], "method": "Plane-wave PAW r²SCAN, at a cutoff of 450 eV, with no spin–orbit coupling, zero-point energy, tunnelling or entropy. The periodic cell has 144 sites and one defect, 8.8 Å from its images. Its size is fixed, as are the atoms at its second boundary, 12.4 Å away. The perfect crystal's cell has 108 sites, and meshes that are about as dense. A learned potential proposed the defect's forms and the hops between them, some of several atoms at once, within about 4.5 Å of the boundary. An optimiser of ours then relaxed on r²SCAN's forces the forms that might be lowest, and the forms and saddles of the lowest routes, aiming at 0.03 eV/Å, on 6 k-points and with a Gaussian smearing of 0.25 eV. Those runs had no spin. Hops in which atoms pass from site to site in a ring round the cell were left out. Each relaxed hop was traced from end to end, in steps that move no atom by more than about 1 Å, so a short one may have no points but its ends and its top. No frequencies were calculated. Each energy is a single point on 35 k-points, with a search for lower electronic states, extrapolated from a smearing of 0.15 eV. There the program solves a few k-points and interpolates to the rest, and the search's trials take a coarser mesh. The other methods are such single points on r²SCAN's deciding structures, on 35 k-points, scaled to their own volume of Cu: PBEsol (360 eV, lengths × 0.9964) and RPBE (360 eV, lengths × 1.0269). Lengths, charges and moments are r²SCAN's. A route is a chain of hops that carries Pb on without end, at least partly along the named direction, and its migration barrier is its highest point over that defect's lowest form. A guest and its vacancy or extra atom travel together, within about half the cell's width, so routes on which they part are left out. Each activation energy counts from the lowest state in its own cell, so where the boundary binds the mover it can have a higher one than the crystal and still carry more. An activation energy adds the cost of forming that defect from the lowest state of Pb in the same cell, with the host's atoms taken from or given to the perfect crystal.", "known_errors": "In random cases without a gap, a second search, twice as hard and on another potential, changed the easiest direction's value by 0.03 eV on average (2% of the mean value), and by over 0.1 eV in 4 of 32, and the other direction's by 0.02 eV on average (1% of the mean value), and by over 0.1 eV in 3 of 32. In tests, mostly of metals' grain boundaries, a new search in a cell of about twice the area changed the easiest direction's value by 0.15 eV on average (8% of the mean value), and by over 0.1 eV in 7 of 12, and the other direction's by 0.13 eV on average (6% of the mean value), and by over 0.1 eV in 3 of 11. One ordered boundary or interface at 0 K isn't a real one, which is more disordered and has many routes.", "lab_check": "This sort missed its lab check, of activation energies in metals. Differences between guests in one metal were off by 0.41 eV, or 148% of their measured size. Differences between metals' self-diffusion were off by 0.50 eV, or 54% of their measured size. Most guests' measurements are of the triple product, which includes segregation, and were compared with the route's top over the guest in the perfect crystal. The median of three of our higher-energy boundaries stood for a polycrystal. Each was taken in its easiest direction, though a real polycrystal needs the harder ones too.", "clean_boundary": {"method": "r²SCAN", "crystal": "fcc", "sigma": 3, "disorientation_deg": 60.0, "energy_J_m2": 0.024, "excess_volume_A": -0.0, "work_of_separation_J_m2": 3.15, "roomiest_hole_radius_A": 1.79, "roomiest_hole_radius_in_the_bulk_A": 1.79, "repeat_in_coincidence_cells": 1, "found_by": "A search of 3,379 trials on interatomic potentials, ranked by the learned PET-MAD, varied the grains' slide, the boundary's number of atoms and its repeat, at the crystal's composition. r²SCAN relaxed the lowest candidates, and this is the lowest of those that ended soundly, or the simplest that ties with it."}, "in_the_perfect_crystal": [{"defect": "Pb on a site", "searched": {"PET-MAD": {"starts": 5, "forms": 1}, "r²SCAN": {"forms": 1}}, "forms": [{"form": "A", "Pb": {"neighbours_A": {"Cu": [2.65, 2.65, 2.65, 2.65, 2.65, 2.65, 2.65, 2.65, 2.65, 2.65, 2.65, 2.65]}, "next_atom_beyond_those_A": 3.59, "Voronoi_volume_A3": 13.2, "from_the_nearest_Cu_site_A": 0.0, "Bader_charge_e": 0.13}, "over_the_lowest_form_eV": {"r²SCAN": 0.0}}], "lowest_form_over_the_lowest_state_of_Pb_here_eV": {"r²SCAN": 0.0, "PBEsol": 0.0, "RPBE": 0.0}}, {"defect": "Pb in place of Cu, with one Cu vacancy", "searched": {"PET-MAD": {"starts": 20, "forms": 5, "paths": 9}, "r²SCAN": {"forms": 2, "paths": 2, "further_tops_looked_at": 1}}, "forms": [{"form": "A", "Pb": {"neighbours_A": {"Cu": [2.58, 2.58, 2.58, 2.58, 2.65, 2.65, 2.76, 2.76, 2.76, 2.76, 2.85]}, "next_atom_beyond_those_A": 3.34, "Voronoi_volume_A3": 14.8, "from_the_nearest_Cu_site_A": 0.31, "Bader_charge_e": 0.17}, "emptiest_Cu_site_before_it_was_emptied": {"neighbours_A": {"Cu": [2.53, 2.53, 2.53, 2.53, 2.53, 2.53, 2.53, 2.53, 2.53, 2.53, 2.53, 2.53]}, "next_atom_beyond_those_A": 3.58, "Voronoi_volume_A3": 11.4}, "nearest_atom_to_that_site_now_A": 2.22, "Pb_to_that_A": 2.22, "over_the_lowest_form_eV": {"r²SCAN": 0.0}}, {"form": "B", "Pb": {"neighbours_A": {"Cu": [2.64, 2.65, 2.65, 2.65, 2.65, 2.65, 2.65, 2.66, 2.66, 2.66, 2.66, 2.67]}, "next_atom_beyond_those_A": 3.57, "Voronoi_volume_A3": 13.2, "from_the_nearest_Cu_site_A": 0.02, "Bader_charge_e": 0.13}, "emptiest_Cu_site_before_it_was_emptied": {"neighbours_A": {"Cu": [2.53, 2.53, 2.53, 2.53, 2.53, 2.53, 2.53, 2.53, 2.53, 2.53, 2.53, 2.53]}, "next_atom_beyond_those_A": 3.58, "Voronoi_volume_A3": 11.4}, "nearest_atom_to_that_site_now_A": 2.4, "Pb_to_that_A": 4.36, "over_the_lowest_form_eV": {"r²SCAN": 0.51}}], "lowest_form_over_the_lowest_state_of_Pb_here_eV": {"r²SCAN": 0.63, "PBEsol": 0.73, "RPBE": 0.55}, "main_hops": [{"hop": 1, "between_forms": ["A", "A"], "atoms_that_move_A": [["Pb", 1.91]], "Pb_at_the_top": {"neighbours_A": {"Cu": [2.49, 2.49, 2.49, 2.49, 2.83, 2.83, 2.83, 2.83]}, "next_atom_beyond_those_A": 3.33, "Voronoi_volume_A3": 16.1, "Bader_charge_e": 0.27}, "top_over_its_two_ends_eV": {"r²SCAN": [0.28, 0.28]}, "top_over_the_lowest_form_eV": {"r²SCAN": 0.28}}, {"hop": 2, "between_forms": ["A", "B"], "atoms_that_move_A": [["Cu", 2.39]], "Cu_at_the_top": {"neighbours_A": {"Cu": [2.33, 2.34, 2.35, 2.37]}, "next_atom_beyond_those_A": 2.7, "Voronoi_volume_A3": 14.5, "Bader_charge_e": 0.07}, "top_over_its_two_ends_eV": {"r²SCAN": [0.89, 0.38]}, "top_over_the_lowest_form_eV": {"r²SCAN": 0.89}}], "lowest_route_in_any_direction": {"hops_in_a_repeat": 7, "repeat_A": 2.53, "highest_hop": 2, "migration_barrier_eV": {"r²SCAN": 0.89, "PBEsol": 0.9, "RPBE": 0.76}}}, {"defect": "Pb as an interstitial, or on a site beside an interstitial Cu atom", "not_calculated": "The learned potential put this defect's forms, and any routes that it found, over 1 eV above another's."}], "at_the_boundary": [{"defect": "Pb on a site", "searched": {"PET-MAD": {"starts": 15, "forms": 3}, "r²SCAN": {"forms": 3}}, "forms": [{"form": "A", "Pb": {"height_A": 0.0, "neighbours_A": {"Cu": [2.63, 2.63, 2.63, 2.63, 2.63, 2.63, 2.66, 2.66, 2.66, 2.67, 2.67, 2.67]}, "next_atom_beyond_those_A": 3.58, "Voronoi_volume_A3": 13.1, "from_the_nearest_Cu_site_A": 0.02, "Bader_charge_e": 0.12}, "over_the_lowest_form_eV": {"r²SCAN": 0.0}}, {"form": "B", "Pb": {"height_A": 2.06, "neighbours_A": {"Cu": [2.63, 2.63, 2.63, 2.63, 2.63, 2.63, 2.66, 2.66, 2.66, 2.66, 2.66, 2.66]}, "next_atom_beyond_those_A": 3.58, "Voronoi_volume_A3": 13.1, "from_the_nearest_Cu_site_A": 0.02, "Bader_charge_e": 0.13}, "over_the_lowest_form_eV": {"r²SCAN": 0.02}}, {"form": "C", "Pb": {"height_A": 4.11, "neighbours_A": {"Cu": [2.63, 2.63, 2.63, 2.63, 2.63, 2.63, 2.66, 2.66, 2.66, 2.66, 2.66, 2.66]}, "next_atom_beyond_those_A": 3.58, "Voronoi_volume_A3": 13.1, "from_the_nearest_Cu_site_A": 0.02, "Bader_charge_e": 0.13}, "over_the_lowest_form_eV": {"r²SCAN": 0.06}}], "lowest_form_over_the_lowest_state_of_Pb_here_eV": {"r²SCAN": 0.0, "PBEsol": 0.0, "RPBE": 0.0}}, {"defect": "Pb in place of Cu, with one Cu vacancy", "searched": {"PET-MAD": {"starts": 59, "forms": 27, "paths": 96}, "r²SCAN": {"forms": 9, "paths": 3, "further_tops_looked_at": 7}}, "forms": [{"form": "A", "Pb": {"height_A": 0.0, "neighbours_A": {"Cu": [2.56, 2.57, 2.59, 2.59, 2.66, 2.66, 2.75, 2.75, 2.76, 2.76, 2.81]}, "next_atom_beyond_those_A": 3.37, "Voronoi_volume_A3": 14.8, "from_the_nearest_Cu_site_A": 0.26, "Bader_charge_e": 0.17}, "emptiest_Cu_site_before_it_was_emptied": {"height_A": 0.0, "neighbours_A": {"Cu": [2.53, 2.53, 2.53, 2.53, 2.53, 2.53, 2.53, 2.53, 2.53, 2.53, 2.53, 2.53]}, "next_atom_beyond_those_A": 3.58, "Voronoi_volume_A3": 11.4}, "nearest_atom_to_that_site_now_A": 2.26, "Pb_to_that_A": 2.26, "over_the_lowest_form_eV": {"r²SCAN": 0.0}}, {"form": "B", "Pb": {"height_A": 2.06, "neighbours_A": {"Cu": [2.57, 2.57, 2.59, 2.59, 2.66, 2.66, 2.75, 2.75, 2.75, 2.76, 2.81]}, "next_atom_beyond_those_A": 3.37, "Voronoi_volume_A3": 14.8, "from_the_nearest_Cu_site_A": 0.26, "Bader_charge_e": 0.17}, "emptiest_Cu_site_before_it_was_emptied": {"height_A": 2.07, "neighbours_A": {"Cu": [2.53, 2.53, 2.53, 2.53, 2.53, 2.53, 2.53, 2.53, 2.53, 2.53, 2.53, 2.53]}, "next_atom_beyond_those_A": 3.57, "Voronoi_volume_A3": 11.4}, "nearest_atom_to_that_site_now_A": 2.26, "Pb_to_that_A": 2.26, "over_the_lowest_form_eV": {"r²SCAN": 0.02}}, {"form": "C", "Pb": {"height_A": 1.78, "neighbours_A": {"Cu": [2.56, 2.56, 2.58, 2.58, 2.64, 2.64, 2.73, 2.74, 2.78, 2.79, 2.87]}, "next_atom_beyond_those_A": 3.31, "Voronoi_volume_A3": 14.8, "from_the_nearest_Cu_site_A": 0.34, "Bader_charge_e": 0.18}, "emptiest_Cu_site_before_it_was_emptied": {"height_A": 0.0, "neighbours_A": {"Cu": [2.53, 2.53, 2.53, 2.53, 2.53, 2.53, 2.53, 2.53, 2.53, 2.53, 2.53, 2.53]}, "next_atom_beyond_those_A": 3.58, "Voronoi_volume_A3": 11.4}, "nearest_atom_to_that_site_now_A": 2.19, "Pb_to_that_A": 2.19, "over_the_lowest_form_eV": {"r²SCAN": 0.02}}, {"form": "D", "Pb": {"height_A": 0.0, "neighbours_A": {"Cu": [2.63, 2.63, 2.65, 2.65, 2.66, 2.66, 2.66, 2.66, 2.66, 2.66, 2.66, 2.67]}, "next_atom_beyond_those_A": 3.57, "Voronoi_volume_A3": 13.2, "from_the_nearest_Cu_site_A": 0.02, "Bader_charge_e": 0.13}, "emptiest_Cu_site_before_it_was_emptied": {"height_A": 0.0, "neighbours_A": {"Cu": [2.53, 2.53, 2.53, 2.53, 2.53, 2.53, 2.53, 2.53, 2.53, 2.53, 2.53, 2.53]}, "next_atom_beyond_those_A": 3.58, "Voronoi_volume_A3": 11.4}, "nearest_atom_to_that_site_now_A": 2.4, "Pb_to_that_A": 4.36, "over_the_lowest_form_eV": {"r²SCAN": 0.52}}], "lowest_form_over_the_lowest_state_of_Pb_here_eV": {"r²SCAN": 0.62, "PBEsol": 0.72, "RPBE": 0.53}, "main_hops": [{"hop": 1, "between_forms": ["A", "A"], "atoms_that_move_A": [["Pb", 2.0]], "Pb_at_the_top": {"height_A": 0.0, "neighbours_A": {"Cu": [2.46, 2.5, 2.5, 2.5, 2.82, 2.83, 2.83, 2.83]}, "next_atom_beyond_those_A": 3.3, "Voronoi_volume_A3": 16.1, "Bader_charge_e": 0.28}, "top_over_its_two_ends_eV": {"r²SCAN": [0.34, 0.34]}, "top_over_the_lowest_form_eV": {"r²SCAN": 0.34}}, {"hop": 2, "between_forms": ["A", "one that isn't listed"], "atoms_that_move_A": [["Cu", 2.29]], "Cu_at_the_top": {"height_A": 0.0, "neighbours_A": {"Cu": [2.26, 2.36, 2.37, 2.37, 2.65, 2.65, 2.73, 2.73]}, "next_atom_beyond_those_A": 3.22, "Voronoi_volume_A3": 14.3, "Bader_charge_e": 0.06}, "top_over_the_lowest_form_eV": {"r²SCAN": 0.81}}, {"hop": 3, "between_forms": ["A", "D"], "atoms_that_move_A": [["Cu", 2.38]], "Cu_at_the_top": {"height_A": 0.0, "neighbours_A": {"Cu": [2.26, 2.37, 2.37, 2.39, 2.65, 2.65, 2.74, 2.74]}, "next_atom_beyond_those_A": 3.12, "Voronoi_volume_A3": 14.3, "Bader_charge_e": 0.05}, "top_over_its_two_ends_eV": {"r²SCAN": [0.87, 0.35]}, "top_over_the_lowest_form_eV": {"r²SCAN": 0.87}}], "lowest_route_along_[1-10]": {"hops_in_a_repeat": 10, "repeat_A": {"[1-10]": 1.27, "[11-2]": 2.19}, "highest_hop": 3, "migration_barrier_eV": {"r²SCAN": 0.87, "PBEsol": 0.88, "RPBE": 0.74}}, "lowest_route_along_[11-2]": {"hops_in_a_repeat": 10, "repeat_A": {"[1-10]": 1.27, "[11-2]": 2.19}, "highest_hop": 3, "migration_barrier_eV": {"r²SCAN": 0.87, "PBEsol": 0.88, "RPBE": 0.74}}}, {"defect": "Pb as an interstitial, or on a site beside an interstitial Cu atom", "not_calculated": "The learned potential put this defect's forms, and any routes that it found, over 1 eV above another's."}], "result": {"in the perfect crystal": {"carried_in_r²SCAN_by": "Pb in place of Cu, with one Cu vacancy", "activation_energy_eV": {"r²SCAN": 1.52, "PBEsol": 1.63, "RPBE": 1.31}}, "along [1-10]": {"carried_in_r²SCAN_by": "Pb in place of Cu, with one Cu vacancy", "activation_energy_eV": {"r²SCAN": 1.48, "PBEsol": 1.59, "RPBE": 1.27}}, "along [11-2]": {"carried_in_r²SCAN_by": "Pb in place of Cu, with one Cu vacancy", "activation_energy_eV": {"r²SCAN": 1.48, "PBEsol": 1.59, "RPBE": 1.27}}, "segregation_energy_eV_negative_if_bound": {"r²SCAN": 0.03, "PBEsol": 0.03, "RPBE": 0.03}, "easiest_top_over_the_lowest_state_in_the_perfect_crystal_eV": {"r²SCAN": 1.52, "PBEsol": 1.62, "RPBE": 1.3}, "easiest_direction_less_the_perfect_crystal_eV": {"r²SCAN": -0.04, "PBEsol": -0.03, "RPBE": -0.05}, "with_the_segregation_energy_counted": {"about": "That difference plus the segregation energy is the change in the activation energy of the flux of Pb, while it's dilute and in equilibrium with the perfect crystal. A strongly bound one soon fills its sites, and then gains less."}, "log10_rates": {"about": "The common logarithm of (kT/h) exp(−E/kT), per second, with that activation energy as E. The prefactor is assumed, and entropies and correlation are left out, so it may be off by a few powers of ten.", "at_100_C": {"easiest direction": {"r²SCAN": -7.1, "PBEsol": -8.6, "RPBE": -4.3, "spread": 4.3}, "perfect crystal": {"r²SCAN": -7.6, "PBEsol": -9.1, "RPBE": -4.8, "spread": 4.3}}, "at_400_C": {"easiest direction": {"r²SCAN": 2.1, "PBEsol": 1.2, "RPBE": 3.6, "spread": 2.4}, "perfect crystal": {"r²SCAN": 1.8, "PBEsol": 0.9, "RPBE": 3.3, "spread": 2.4}}}}, "structures": {"of": "Pb in place of Cu, with one Cu vacancy, at the boundary, relaxed in r²SCAN", "cell_A": [[7.5851, -4.3793, 0.0], [7.5851, 4.3793, 0.0], [0.0, 0.0, 24.7719]], "boundary_at_z_A": 12.39, "symbols": "Cu Cu Cu Cu Cu Cu Cu Cu Cu Cu Cu Cu Cu Cu Cu Cu Cu Cu Cu Cu Cu Cu Cu Cu Cu Cu Cu Cu Cu Cu Cu Cu Cu Cu Cu Cu Cu Cu Cu Cu Cu Cu Cu Cu Cu Cu Cu Cu Cu Cu Cu Cu Cu Cu Cu Cu Cu Cu Cu Cu Cu Cu Cu Cu Cu Cu Cu Cu Cu Cu Cu Cu Cu Cu Cu Cu Cu Cu Cu Cu Cu Cu Cu Cu Cu Cu Cu Cu Cu Cu Cu Cu Cu Cu Cu Cu Cu Cu Cu Cu Cu Cu Cu Cu Cu Cu Cu Cu Cu Cu Cu Cu Cu Cu Cu Cu Cu Cu Cu Cu Cu Cu Cu Cu Cu Cu Cu Cu Cu Cu Cu Cu Cu Cu Cu Cu Cu Cu Cu Cu Cu Cu Pb", "lowest_form_A": [[1.26, 0.0, 0.0], [3.79, -0.0, 0.0], [5.06, 2.19, 0.0], [5.06, -2.19, 0.0], [6.32, -0.0, 0.0], [7.58, 2.19, 0.0], [7.58, -2.19, 0.0], [8.85, 0.0, 0.0], [10.11, 2.19, 0.0], [10.11, -2.19, 0.0], [11.38, -0.0, 0.0], [13.91, -0.0, 0.0], [1.26, 1.46, 2.06], [2.53, 0.73, 4.11], [1.26, 0.0, 6.16], [1.25, 1.47, 8.19], [2.57, 0.79, 10.15], [2.58, 0.79, 14.62], [1.25, 1.47, 16.58], [1.26, -0.0, 18.62], [2.53, 0.73, 20.66], [1.26, 1.46, 22.72], [3.79, 1.46, 2.06], [5.06, 0.73, 4.12], [3.79, 0.0, 6.17], [3.82, 1.48, 8.2], [5.04, 0.74, 10.32], [5.04, 0.74, 14.45], [3.82, 1.48, 16.58], [3.79, 0.0, 18.61], [5.05, 0.73, 20.65], [3.79, 1.46, 22.71], [5.06, 3.65, 2.06], [6.32, 2.92, 4.11], [5.06, 2.2, 6.17], [5.06, 3.67, 8.24], [6.31, 2.92, 10.31], [5.04, 2.18, 12.39], [6.31, 2.93, 14.46], [5.06, 3.67, 16.53], [5.06, 2.2, 18.6], [6.32, 2.92, 20.66], [5.06, 3.65, 22.71], [5.05, -0.73, 2.06], [6.31, -1.46, 4.12], [5.04, -2.18, 6.18], [5.04, -0.72, 8.26], [6.29, -1.45, 10.31], [5.03, -2.16, 12.39], [6.29, -1.44, 14.46], [5.04, -0.72, 16.52], [5.04, -2.18, 18.59], [6.31, -1.46, 20.65], [5.05, -0.73, 22.71], [6.32, 1.46, 2.06], [7.58, 0.73, 4.12], [6.31, 0.0, 6.19], [6.32, 1.47, 8.24], [7.56, 0.71, 10.31], [6.24, 0.0, 12.39], [7.56, 0.71, 14.46], [6.32, 1.47, 16.53], [6.31, 0.0, 18.58], [7.58, 0.73, 20.65], [6.32, 1.46, 22.71], [7.58, 3.65, 2.06], [8.85, 2.92, 4.11], [7.58, 2.19, 6.17], [7.58, 3.65, 8.22], [8.84, 2.86, 10.22], [7.53, 2.13, 12.39], [8.84, 2.86, 14.55], [7.58, 3.65, 16.56], [7.58, 2.19, 18.6], [8.85, 2.92, 20.66], [7.58, 3.65, 22.71], [7.58, -0.73, 2.06], [8.85, -1.46, 4.11], [7.57, -2.19, 6.16], [7.57, -0.74, 8.24], [8.83, -1.46, 10.3], [7.52, -2.13, 12.39], [8.83, -1.46, 14.48], [7.57, -0.74, 16.53], [7.57, -2.19, 18.61], [8.85, -1.46, 20.66], [7.58, -0.73, 22.71], [8.85, 1.46, 2.06], [10.11, 0.73, 4.12], [8.84, -0.01, 6.17], [8.84, 1.43, 8.22], [10.1, 0.7, 10.3], [8.8, -0.01, 12.39], [10.1, 0.7, 14.48], [8.84, 1.43, 16.56], [8.84, -0.01, 18.6], [10.11, 0.73, 20.66], [8.85, 1.46, 22.71], [10.11, 3.65, 2.06], [11.37, 2.92, 4.12], [10.11, 2.19, 6.17], [10.11, 3.65, 8.21], [11.35, 2.94, 10.33], [10.15, 2.03, 12.38], [11.36, 2.94, 14.45], [10.11, 3.64, 16.56], [10.1, 2.19, 18.6], [11.37, 2.92, 20.66], [10.11, 3.65, 22.71], [10.11, -0.73, 2.06], [11.38, -1.46, 4.12], [10.11, -2.19, 6.16], [10.11, -0.74, 8.23], [11.4, -1.45, 10.29], [10.16, -2.04, 12.39], [11.4, -1.45, 14.48], [10.11, -0.74, 16.54], [10.11, -2.19, 18.61], [11.38, -1.46, 20.66], [10.11, -0.73, 22.71], [11.38, 1.46, 2.06], [12.64, 0.73, 4.12], [11.37, 0.0, 6.18], [11.36, 1.46, 8.25], [12.63, 0.76, 10.31], [11.42, 0.0, 12.39], [12.63, 0.76, 14.46], [11.36, 1.46, 16.53], [11.37, 0.0, 18.59], [12.64, 0.73, 20.65], [11.37, 1.46, 22.71], [13.9, 1.46, 2.06], [15.17, 0.73, 4.11], [13.9, 0.01, 6.17], [13.89, 1.47, 8.22], [15.13, 0.75, 10.24], [13.88, 0.01, 12.39], [15.13, 0.75, 14.53], [13.89, 1.47, 16.55], [13.9, 0.01, 18.61], [15.17, 0.73, 20.66], [13.9, 1.46, 22.71], [1.53, 0.0, 12.39]], "top_of_the_easiest_route_A": [[1.26, 0.0, 0.0], [3.79, 0.0, 0.0], [5.06, 2.19, 0.0], [5.06, -2.19, 0.0], [6.32, 0.0, 0.0], [7.58, 2.19, 0.0], [7.58, -2.19, 0.0], [8.85, 0.0, 0.0], [10.11, 2.19, 0.0], [10.11, -2.19, 0.0], [11.38, 0.0, 0.0], [13.91, 0.0, 0.0], [1.26, 1.46, 2.06], [2.53, 0.73, 4.1], [1.25, 0.0, 6.14], [1.25, 1.47, 8.2], [2.58, 0.79, 10.15], [2.59, 0.79, 14.62], [1.25, 1.47, 16.58], [1.25, 0.0, 18.63], [2.53, 0.73, 20.67], [1.26, 1.46, 22.72], [3.79, 1.46, 2.06], [5.06, 0.74, 4.12], [3.79, 0.01, 6.16], [3.82, 1.48, 8.2], [5.05, 0.72, 10.36], [5.05, 0.72, 14.42], [3.83, 1.48, 16.57], [3.79, 0.01, 18.61], [5.06, 0.74, 20.66], [3.79, 1.46, 22.71], [5.06, 3.65, 2.06], [6.32, 2.93, 4.12], [5.07, 2.2, 6.17], [5.06, 3.67, 8.24], [6.32, 2.93, 10.32], [5.08, 2.18, 12.39], [6.32, 2.94, 14.46], [5.06, 3.67, 16.53], [5.07, 2.2, 18.6], [6.32, 2.93, 20.66], [5.06, 3.65, 22.71], [5.06, -0.73, 2.06], [6.31, -1.45, 4.12], [5.05, -2.18, 6.18], [5.05, -0.71, 8.24], [6.26, -1.43, 10.36], [4.49, -0.89, 12.39], [6.26, -1.43, 14.41], [5.05, -0.71, 16.53], [5.05, -2.18, 18.59], [6.31, -1.45, 20.65], [5.05, -0.73, 22.71], [6.32, 1.46, 2.06], [7.58, 0.73, 4.12], [6.32, 0.01, 6.19], [6.32, 1.47, 8.25], [7.6, 0.73, 10.29], [6.51, 0.12, 12.39], [7.6, 0.73, 14.48], [6.32, 1.47, 16.52], [6.32, 0.01, 18.58], [7.58, 0.73, 20.65], [6.32, 1.46, 22.71], [7.58, 3.65, 2.06], [8.85, 2.92, 4.1], [7.58, 2.19, 6.17], [7.58, 3.66, 8.21], [8.84, 2.88, 10.2], [7.61, 2.21, 12.39], [8.84, 2.88, 14.57], [7.58, 3.66, 16.56], [7.58, 2.19, 18.6], [8.85, 2.92, 20.67], [7.58, 3.65, 22.72], [7.58, -0.73, 2.06], [8.85, -1.46, 4.11], [7.57, -2.18, 6.17], [7.57, -0.74, 8.25], [8.83, -1.46, 10.31], [7.49, -2.12, 12.39], [8.83, -1.46, 14.47], [7.57, -0.74, 16.52], [7.57, -2.18, 18.6], [8.85, -1.46, 20.66], [7.58, -0.73, 22.71], [8.85, 1.46, 2.06], [10.11, 0.73, 4.11], [8.84, -0.01, 6.17], [8.85, 1.44, 8.21], [10.12, 0.7, 10.29], [8.9, -0.0, 12.39], [10.12, 0.7, 14.49], [8.85, 1.44, 16.57], [8.84, -0.01, 18.6], [10.11, 0.73, 20.66], [8.85, 1.46, 22.71], [10.11, 3.65, 2.06], [11.37, 2.92, 4.11], [10.11, 2.19, 6.15], [10.1, 3.66, 8.17], [11.32, 2.9, 10.21], [10.18, 2.03, 12.39], [11.32, 2.9, 14.56], [10.1, 3.65, 16.6], [10.11, 2.19, 18.62], [11.37, 2.92, 20.66], [10.11, 3.65, 22.72], [10.11, -0.73, 2.06], [11.38, -1.46, 4.11], [10.11, -2.19, 6.16], [10.11, -0.75, 8.24], [11.41, -1.44, 10.3], [10.2, -2.05, 12.39], [11.41, -1.44, 14.48], [10.11, -0.75, 16.54], [10.11, -2.19, 18.61], [11.38, -1.46, 20.66], [10.11, -0.73, 22.71], [11.38, 1.46, 2.06], [12.64, 0.74, 4.12], [11.37, -0.0, 6.17], [11.36, 1.45, 8.21], [12.63, 0.77, 10.32], [11.46, 0.02, 12.39], [12.63, 0.77, 14.45], [11.36, 1.45, 16.56], [11.37, -0.0, 18.6], [12.64, 0.74, 20.65], [11.37, 1.46, 22.71], [13.9, 1.46, 2.06], [15.16, 0.74, 4.11], [13.9, 0.01, 6.17], [13.88, 1.48, 8.24], [15.12, 0.76, 10.25], [13.88, 0.05, 12.39], [15.12, 0.76, 14.53], [13.88, 1.49, 16.53], [13.9, 0.01, 18.6], [15.16, 0.74, 20.67], [13.9, 1.46, 22.71], [1.52, 0.03, 12.39]]}, "run_times": ["search for forms and paths on the learned potential PET-MAD, 14 runs (107 to 144 atoms): 3 to 5,252 s each on 8 vCPUs (AMD EPYC, Intel Xeon).", "search for forms and paths on the learned potential PET-MAD, 2 runs (143 to 145 atoms): 350 to 5,581 s each on 16 vCPUs (AMD EPYC, Intel Xeon).", "force constants on the learned potential PET-MAD, from which DFT's optimiser starts, 7 runs (143 to 144 atoms): 59 to 206 s each on 8 vCPUs (AMD EPYC, Intel Xeon).", "r²SCAN relaxations of forms, paths and saddles in the DFT code, 9 runs (143 to 144 atoms): 11 to 56 s each on one H100.", "r²SCAN single point, with a search for lower electronic states, in the DFT code, 15 runs (107 to 144 atoms): 35 to 55 s each on one H100.", "PBEsol stresses of the perfect crystal, for its lattice, in the DFT code (1 atoms): 4 s on 16 vCPUs (AMD EPYC).", "PBEsol single point, with a search for lower electronic states, in the DFT code, 6 runs (143 to 144 atoms): 25 to 29 s each on one H100.", "RPBE stresses of the perfect crystal, for its lattice, in the DFT code (1 atoms): 5 s on 16 vCPUs (AMD EPYC).", "RPBE single point, with a search for lower electronic states, in the DFT code, 6 runs (143 to 144 atoms): 24 to 26 s each on one H100.", "r²SCAN single point, with a search for lower electronic states, in the DFT code, 2 runs (108 to 144 atoms): 371 to 880 s each on 16 vCPUs (AMD EPYC).", "PBEsol single point, with a search for lower electronic states, in the DFT code (144 atoms): 567 s on 16 vCPUs (AMD EPYC).", "RPBE single point, with a search for lower electronic states, in the DFT code (144 atoms): 441 s on 16 vCPUs (AMD EPYC).", "r²SCAN relaxations of forms, paths and saddles in the DFT code, 5 runs (107 to 108 atoms): 249 to 477 s each on 8 vCPUs (AMD EPYC 9755).", "PBEsol single point, with a search for lower electronic states, in the DFT code, 4 runs (107 to 108 atoms): 311 to 678 s each on 8 vCPUs (AMD EPYC, AMD EPYC 9755).", "RPBE single point, with a search for lower electronic states, in the DFT code, 4 runs (107 to 108 atoms): 339 to 638 s each on 8 vCPUs (AMD EPYC, AMD EPYC 9755)."]}